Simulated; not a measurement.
{"material": "amorphous SiO₂/largely crystalline HfO₂ with an oxide layer of 75% Ho and 25% Ce", "family": "dipole layers between amorphous silica and largely crystalline hafnia", "design": {"dopant": "Ho", "codopant": "Ce", "share": 25}, "added_cations_1e14_per_cm2": {"Ce": 1.81, "Ho": 5.44}, "method": "Learned potentials made this structure. NEP89 quenched the two films, and PET-MAD relaxed them, and then, with every mass set to 25 u, melted the middle of the stack at 5000 K, held it at 3200 K for 4.5 ps, cooled it to 1400 K in 9 ps and then to 100 K, and relaxed it. r²SCAN in our DFT code at 500 eV (PAW, Γ point, dipole correction) then relaxed it for up to 12 steps, towards 0.12 eV/Å. Atoms tagged 0 stayed where the potentials put them, and those tagged 2 moved as one body. The undoped stacks' and crystalline oxides' values were calculated beforehand in our DFT code, with the same PAW files. A threshold shift is the vacuum step of a blank, which is the same stack with a layer of HfO₂, less this stack's. The learned potential is poor for open 4f shells, so it melted Y in place of Ho, and only the DFT relaxation tells the two apart. There Ho is trivalent, with its 4f electrons held in the core, so their levels are left out of the gap.", "check_against_measurements": "This method missed its check: for six elements, differences between mean shifts were 0.32 V off, where 0.25 was allowed and predicting no change gives 0.44. That supports a large change's direction, and not its size. The other quantities are unchecked. No measured shift was compared for Ce. No measured shift was compared for Ho.", "limits": "There is no silicon channel, gate metal or fixed charge, and the layer was put at the interface by hand. The potentials have no explicit long-range electrostatics. PET-MAD's energies favour large dipoles more than r²SCAN's do, so it probably exaggerates differences between layers. The slab's free faces can set its gap. The melt's height is fixed by an assumed volume for each oxide, which the added thickness mostly repeats.", "note": "This is one small glass. Its step scatters from glass to glass by 0.6 to 1.2 V, depending on the layer, so only the mean of many is a prediction. A state's shares are as our DFT code divides it among the atoms, and another division would give other shares.", "caution": "Some of these results are doubtful; see the notes after them.", "zero_of_the_shifts": "The blank only adds HfO₂ to HfO₂, which should shift nothing, yet its vacuum step lies 0.26 ± 0.05 V from that of the stack with no layer, for an unknown cause. So the zero of these shifts is unsure by about that much, and those from the blank were mostly more negative than the measured ones.", "threshold_shift_of_all_cells_V": {"mean": -0.411, "standard_error": 0.067, "cells": 126, "mean_from_the_stack_with_no_layer": -0.133}, "r2SCAN": {"vacuum_step_hafnia_less_silica_eV": -1.019, "slab_gap_eV": 1.852, "highest_filled_state_shares": {"O": 0.92, "Si": 0.0, "Hf": 0.02, "Ho": 0.03, "Ce": 0.02}, "lowest_empty_state_shares": {"O": 0.03, "Si": 0.0, "Hf": 0.0, "Ho": 0.0, "Ce": 0.97}, "threshold_shift_V": -0.501, "largest_force_left_eV_per_angstrom": 0.086, "dopants": {"Ce": {"effective_coordination_number": 4.26, "oxygen_bond_angstrom": 2.184, "share_of_its_oxygens_on_Si": 0.4, "share_of_its_oxygens_on_Hf": 0.4}, "Ho": {"effective_coordination_number": 5.13, "oxygen_bond_angstrom": 2.248, "share_of_its_oxygens_on_Si": 0.46, "share_of_its_oxygens_on_Hf": 0.46}}, "Si_O_Si_bridges": 42, "oxygens_on_one_Si": 12, "O_O_bonds": 0}, "structure_from_the_learned_potentials": {"cell_angstrom": [10.5, 10.5, 29.0], "elements": "O Si O Si O O O Si O O Si Si O O Si Si O Si O Si O O O O O O Si O O Si Si O Si O O O O O O O O O Si O Si Si Si Si O O O O O O O O Si Si O O O O Si Si O O Si O O O O Si O O Hf O Hf O O O O O O O Hf Hf O Hf O O O O O O O O O O O Hf O Hf O O O Hf Hf O Hf O Hf O O O O Hf O O O O O Hf Hf Hf O Hf O Hf O O O O O Hf Hf O Hf Hf Hf O Hf O Hf O O Ho O O O O O Ce Ho Ho O Ce O Ho Ho O O O Ho O O", "tags": "100110101110011100010110001110011100100000011001011110001000101100111110121121111111111222122111222222212111222122212121222111112221211222211122111111111111111111111", "positions_angstrom": [[5.136, 4.961, 14.048], [8.084, 5.656, 6.551], [2.458, 1.23, 7.747], [2.17, 0.177, 11.704], [4.15, 6.116, 9.878], [4.621, 7.228, 5.456], [2.42, 3.019, 9.832], [8.967, 0.831, 7.135], [6.068, 6.3, 11.794], [5.434, 8.219, 10.305], [1.967, 3.105, 11.408], [7.81, 8.662, 6.752], [7.625, 8.585, 8.386], [8.468, 7.244, 10.476], [4.774, 6.961, 11.091], [6.482, 9.086, 9.452], [8.011, 5.58, 8.179], [2.859, 3.557, 5.718], [8.404, 7.239, 6.224], [8.578, 8.659, 11.27], [5.014, 1.647, 7.194], [9.787, 9.559, 10.788], [8.258, 2.373, 11.226], [6.356, 9.006, 6.12], [0.539, 3.223, 7.916], [4.599, 8.04, 7.919], [6.632, 2.386, 11.235], [9.005, 4.781, 10.554], [6.818, 9.682, 14.387], [5.016, 5.669, 5.87], [3.93, 6.607, 8.346], [5.794, 1.435, 12.245], [1.244, 7.373, 9.231], [0.354, 3.16, 11.396], [9.648, 1.973, 6.186], [4.716, 5.544, 7.448], [1.229, 0.607, 10.414], [10.43, 6.488, 8.903], [6.643, 5.344, 5.786], [5.637, 10.237, 8.709], [2.336, 6.854, 8.103], [2.965, 3.714, 7.329], [6.07, 1.26, 8.341], [6.227, 3.807, 12.02], [6.252, 5.194, 12.938], [10.417, 3.417, 6.397], [4.815, 8.59, 6.39], [8.999, 5.014, 14.299], [9.85, 0.458, 8.43], [7.299, 9.611, 10.794], [9.379, 10.158, 14.839], [2.421, 1.741, 12.293], [1.586, 7.069, 10.742], [3.967, 4.629, 5.123], [7.546, 1.38, 7.693], [0.984, 8.976, 8.995], [8.321, 9.031, 14.416], [3.644, 0.997, 6.605], [3.87, 9.921, 6.175], [9.304, 4.615, 6.166], [4.035, 10.114, 14.12], [1.226, 3.705, 5.414], [8.984, 6.024, 9.488], [9.326, 3.565, 11.592], [8.76, 9.914, 6.347], [3.258, 1.998, 5.358], [0.175, 10.197, 9.604], [7.551, 5.685, 13.813], [6.088, 2.177, 9.706], [10.244, 6.01, 14.179], [5.213, 2.333, 15.232], [2.073, 2.758, 8.282], [1.047, 9.178, 16.482], [3.238, 9.113, 22.055], [8.372, 3.498, 17.711], [8.496, 7.615, 20.276], [1.485, 7.999, 22.341], [0.473, 5.476, 17.788], [1.492, 7.723, 20.164], [1.521, 5.21, 20.127], [2.075, 7.259, 14.973], [8.635, 5.165, 19.34], [4.758, 10.281, 16.832], [9.982, 10.442, 18.233], [3.108, 1.129, 19.616], [3.286, 6.575, 19.72], [5.024, 2.496, 20.217], [10.236, 0.086, 23.444], [8.485, 4.184, 23.87], [4.984, 4.183, 23.877], [3.175, 8.195, 18.302], [8.487, 1.378, 23.818], [1.488, 9.438, 23.867], [2.325, 0.366, 17.91], [5.12, 5.209, 20.052], [10.384, 2.742, 18.097], [10.235, 9.114, 22.054], [8.484, 9.436, 23.869], [4.985, 6.626, 23.82], [3.237, 5.333, 23.446], [10.233, 1.336, 21.859], [3.238, 0.083, 23.446], [1.482, 6.627, 23.812], [8.424, 2.467, 19.983], [1.482, 1.379, 23.816], [10.182, 1.317, 19.777], [10.319, 6.328, 19.665], [10.145, 7.872, 18.302], [6.736, 0.084, 23.446], [3.238, 3.864, 22.055], [8.484, 2.748, 22.344], [8.423, 10.434, 20.228], [6.732, 3.864, 22.056], [3.237, 1.337, 21.864], [4.986, 9.434, 23.873], [1.611, 3.968, 18.592], [6.73, 6.587, 21.864], [3.255, 2.72, 18.286], [6.733, 9.115, 22.054], [1.434, 2.536, 20.173], [10.235, 6.586, 21.859], [8.484, 7.999, 22.343], [6.734, 5.332, 23.448], [1.371, 9.21, 18.567], [5.067, 7.721, 20.073], [8.51, 9.049, 18.813], [8.646, 4.69, 15.904], [5.234, 8.866, 18.222], [1.488, 4.185, 23.869], [3.237, 6.587, 21.862], [4.989, 1.377, 23.822], [6.971, 10.198, 18.126], [8.487, 6.625, 23.813], [4.944, 3.833, 18.631], [6.881, 6.22, 19.707], [10.237, 3.862, 22.054], [4.986, 7.996, 22.345], [1.487, 2.748, 22.342], [10.236, 5.333, 23.443], [8.407, 7.815, 15.532], [6.674, 1.109, 19.745], [4.855, 0.001, 19.608], [4.985, 2.746, 22.346], [6.734, 1.338, 21.862], [3.66, 10.258, 11.227], [3.213, 8.896, 15.788], [6.522, 2.439, 18.116], [5.035, 7.698, 16.493], [8.48, 1.916, 16.477], [9.136, 3.802, 13.209], [3.336, 5.197, 18.228], [6.336, 0.914, 16.031], [0.226, 7.047, 16.096], [10.419, 0.731, 16.279], [2.787, 4.187, 12.249], [5.182, 9.712, 12.578], [1.548, 9.577, 12.686], [6.662, 6.428, 16.07], [4.334, 2.962, 13.345], [7.012, 7.622, 18.21], [3.922, 7.573, 12.304], [6.541, 4.972, 17.812], [1.759, 7.394, 12.816], [8.582, 8.464, 12.87], [1.359, 10.491, 20.157]]}, "structure_after_r2SCAN": {"cell_angstrom": [10.5, 10.5, 29.0], "elements": "O Si O Si O O O Si O O Si Si O O Si Si O Si O Si O O O O O O Si O O Si Si O Si O O O O O O O O O Si O Si Si Si Si O O O O O O O O Si Si O O O O Si Si O O Si O O O O Si O O Hf O Hf O O O O O O O Hf Hf O Hf O O O O O O O O O O O Hf O Hf O O O Hf Hf O Hf O Hf O O O O Hf O O O O O Hf Hf Hf O Hf O Hf O O O O O Hf Hf O Hf Hf Hf O Hf O Hf O O Ho O O O O O Ce Ho Ho O Ce O Ho Ho O O O Ho O O", "tags": "100110101110011100010110001110011100100000011001011110001000101100111110121121111111111222122111222222212111222122212121222111112221211222211122111111111111111111111", "positions_angstrom": [[5.329, 5.031, 13.969], [8.084, 5.656, 6.551], [2.458, 1.23, 7.747], [2.201, 0.238, 11.646], [4.136, 6.106, 9.867], [4.621, 7.228, 5.456], [2.488, 3.025, 9.809], [8.967, 0.831, 7.135], [6.057, 6.348, 11.671], [5.372, 8.255, 10.266], [2.039, 3.155, 11.375], [7.81, 8.662, 6.752], [7.625, 8.585, 8.386], [8.451, 7.238, 10.426], [4.723, 6.993, 11.06], [6.464, 9.072, 9.425], [8.011, 5.58, 8.179], [2.859, 3.557, 5.718], [8.404, 7.239, 6.224], [8.584, 8.655, 11.192], [5.014, 1.647, 7.194], [9.776, 9.577, 10.738], [8.343, 2.347, 11.151], [6.356, 9.006, 6.12], [0.539, 3.223, 7.916], [4.599, 8.04, 7.919], [6.72, 2.402, 11.193], [9.009, 4.777, 10.497], [6.695, 9.474, 14.141], [5.016, 5.669, 5.87], [3.93, 6.607, 8.346], [5.934, 1.489, 12.274], [1.245, 7.375, 9.206], [0.431, 3.231, 11.319], [9.648, 1.973, 6.186], [4.716, 5.544, 7.448], [1.199, 0.651, 10.4], [10.43, 6.488, 8.903], [6.643, 5.344, 5.786], [5.637, 10.237, 8.709], [2.336, 6.854, 8.103], [2.965, 3.714, 7.329], [6.07, 1.26, 8.341], [6.314, 3.856, 11.888], [6.357, 5.246, 12.775], [10.417, 3.417, 6.397], [4.815, 8.59, 6.39], [9.113, 5.152, 14.047], [9.85, 0.458, 8.43], [7.279, 9.591, 10.771], [9.066, 10.368, 14.64], [2.43, 1.786, 12.269], [1.628, 7.048, 10.693], [3.967, 4.629, 5.123], [7.546, 1.38, 7.693], [0.984, 8.976, 8.995], [8.264, 9.042, 14.236], [3.644, 0.997, 6.605], [3.87, 9.921, 6.175], [9.304, 4.615, 6.166], [4.058, 10.509, 13.875], [1.226, 3.705, 5.414], [8.985, 6.026, 9.458], [9.39, 3.563, 11.493], [8.76, 9.914, 6.347], [3.258, 1.998, 5.358], [0.189, 10.212, 9.584], [7.691, 5.821, 13.516], [6.1, 2.172, 9.703], [10.369, 6.128, 13.825], [5.204, 2.541, 15.165], [2.073, 2.758, 8.282], [0.972, 9.338, 16.007], [3.263, 9.225, 21.544], [8.391, 3.609, 17.34], [8.513, 7.722, 19.776], [1.51, 8.111, 21.83], [0.496, 5.578, 17.362], [1.516, 7.827, 19.674], [1.564, 5.306, 19.657], [2.173, 7.349, 14.824], [8.656, 5.269, 18.91], [4.828, 10.418, 16.416], [10.011, 10.551, 17.773], [3.159, 1.231, 19.11], [3.307, 6.658, 19.215], [5.021, 2.594, 19.704], [10.261, 0.198, 22.933], [8.51, 4.295, 23.359], [5.009, 4.295, 23.366], [3.182, 8.297, 17.817], [8.512, 1.489, 23.308], [1.513, 9.549, 23.357], [2.427, 0.388, 17.393], [5.119, 5.296, 19.528], [10.457, 2.806, 17.598], [10.26, 9.225, 21.544], [8.509, 9.547, 23.359], [5.01, 6.738, 23.309], [3.262, 5.445, 22.935], [10.258, 1.448, 21.348], [3.263, 0.194, 22.936], [1.508, 6.739, 23.302], [8.472, 2.584, 19.459], [1.507, 1.491, 23.305], [10.224, 1.429, 19.283], [10.347, 6.422, 19.207], [10.187, 7.976, 17.858], [6.761, 0.196, 22.935], [3.263, 3.975, 21.544], [8.509, 2.86, 21.833], [8.446, 10.531, 19.726], [6.757, 3.976, 21.545], [3.262, 1.448, 21.353], [5.011, 9.546, 23.362], [1.646, 4.064, 18.112], [6.755, 6.699, 21.353], [3.266, 2.796, 17.774], [6.758, 9.227, 21.543], [1.473, 2.643, 19.676], [10.26, 6.697, 21.349], [8.509, 8.111, 21.833], [6.759, 5.444, 22.937], [1.384, 9.316, 18.114], [5.084, 7.809, 19.584], [8.532, 9.138, 18.311], [8.79, 4.877, 15.627], [5.259, 8.948, 17.742], [1.513, 4.297, 23.359], [3.262, 6.698, 21.351], [5.014, 1.489, 23.311], [7.011, 10.293, 17.632], [8.512, 6.736, 23.303], [4.96, 3.908, 18.099], [6.885, 6.312, 19.233], [10.262, 3.973, 21.544], [5.011, 8.108, 21.834], [1.512, 2.859, 21.831], [10.262, 5.445, 22.932], [8.487, 7.866, 15.344], [6.691, 1.188, 19.254], [4.894, 0.096, 19.138], [5.01, 2.858, 21.836], [6.759, 1.45, 21.351], [3.654, 10.364, 11.044], [3.163, 9.174, 15.45], [6.555, 2.523, 17.676], [5.028, 7.849, 16.025], [8.496, 2.083, 16.063], [9.196, 3.835, 13.093], [3.35, 5.287, 17.717], [6.434, 1.001, 15.611], [0.268, 7.144, 15.785], [10.412, 0.876, 15.866], [2.882, 4.22, 12.212], [5.155, 9.766, 12.404], [1.63, 9.615, 12.642], [6.627, 6.53, 15.681], [4.434, 3.006, 13.266], [7.009, 7.702, 17.741], [3.898, 7.622, 12.275], [6.579, 5.06, 17.348], [1.712, 7.416, 12.741], [8.684, 8.444, 12.77], [1.401, 10.613, 19.656]]}, "notes_on_the_results": {"known_limit": "Where our DFT code holds a lanthanide's 4f shell in the core, it uses pslibrary's PAW files with an added f projector. That projector was set by agreement with VASP, so a repeat in VASP isn't wholly independent. "}, "run_times": ["melt and quench of 2 cells with the learned potential PET-MAD, 64 runs (165 atoms): 2,097 to 5,542 s each on 4 vCPUs (AMD EPYC, Intel Xeon).", "r²SCAN relaxation in our DFT code, 128 runs (165 atoms): 341 to 6,477 s each on 16 vCPUs (AMD EPYC, Intel Xeon).", "HSE06 single point in our DFT code, 4 runs (165 atoms): 601 to 777 s each on 16 vCPUs (AMD EPYC)."]}